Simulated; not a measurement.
{"formula": "Na3VB6O13", "space_group": "P2_12_12_1", "property": "relaxed structure and ground state", "method": {"name": "optB86b-vdW", "program": "VASP 6.6.1", "in_general": "The crystal is relaxed with density functional theory in VASP, a plane-wave PAW code, using optB86b-vdW, a nonlocal van der Waals functional, with spin. DFT starts from a learned potential's guess (PET-MAD or PET-OMat) where that lies near the starting structure, and from the starting structure too where the guess goes far. A few collinear magnetic orders are tried wherever a moment survives, and the relaxation keeps the starting symmetry unless such an order lowers it. All this is at 0 K, for perfectly ordered crystals, without zero-point energy, spin–orbit coupling or a Hubbard U. VASP gives the energies, forces and stresses, and our own optimiser moves the atoms and the cell, with the stress corrected for the finite cutoff."}, "values": {"volume_Å3_per_atom": 10.6, "density_g_per_cm3": 2.68, "formation_energy_eV_per_atom": -2.493, "band_gap_eV": 3.38, "least_direct_gap_eV": 3.38, "magnetic_order": "none"}, "structure": {"cell": {"a": 7.67, "b": 10.218, "c": 12.444}, "sites": [["Na", "4a", 0.1327, 0.0032, 0.0166], ["Na", "4a", 0.2346, 0.2896, 0.265], ["Na", "4a", 0.2454, 0.724, 0.2637], ["V", "4a", 0.0501, 0.9915, 0.7467], ["B", "4a", 0.0355, 0.6298, 0.0789], ["B", "4a", 0.0355, 0.3706, 0.0775], ["B", "4a", 0.093, 0.0012, 0.2726], ["B", "4a", 0.1943, 0.2731, 0.5061], ["B", "4a", 0.1961, 0.7267, 0.5058], ["B", "4a", 0.2297, 0.5012, 0.9431], ["O", "4a", 0.0276, 0.8488, 0.8087], ["O", "4a", 0.0277, 0.1177, 0.3094], ["O", "4a", 0.0439, 0.1064, 0.8408], ["O", "4a", 0.0347, 0.8839, 0.3124], ["O", "4a", 0.104, 0.841, 0.4977], ["O", "4a", 0.1165, 0.5003, 0.0433], ["O", "4a", 0.1112, 0.156, 0.4919], ["O", "4a", 0.1243, 0.5145, 0.8443], ["O", "4a", 0.1529, 0.3848, 0.4478], ["O", "4a", 0.1686, 0.7295, 0.0772], ["O", "4a", 0.1718, 0.2727, 0.0805], ["O", "4a", 0.1689, 0.6206, 0.4382], ["O", "4a", 0.225, 0.0015, 0.1963]], "relaxed_in": "optB86b-vdW", "starting_structure": "a measured one from the Crystallography Open Database", "before_relaxation": {"space_group": "P2_12_12_1", "cell": {"a": 7.736, "b": 10.188, "c": 12.57}, "sites": [["Na", "4a", 0.1306, 0.0018, 0.0246], ["Na", "4a", 0.2315, 0.2884, 0.2622], ["Na", "4a", 0.236, 0.721, 0.2615], ["V", "4a", 0.0479, 0.9927, 0.7483], ["B", "4a", 0.0315, 0.6298, 0.0751], ["B", "4a", 0.0324, 0.3701, 0.0746], ["B", "4a", 0.096, 0.0005, 0.2776], ["B", "4a", 0.1987, 0.2742, 0.5053], ["B", "4a", 0.1994, 0.726, 0.5051], ["B", "4a", 0.225, 0.5015, 0.9411], ["O", "4a", 0.0269, 0.8519, 0.8116], ["O", "4a", 0.0315, 0.117, 0.3147], ["O", "4a", 0.0365, 0.1083, 0.8386], ["O", "4a", 0.0358, 0.884, 0.3163], ["O", "4a", 0.108, 0.8393, 0.4981], ["O", "4a", 0.11, 0.4998, 0.0392], ["O", "4a", 0.1118, 0.1585, 0.4954], ["O", "4a", 0.124, 0.5103, 0.8428], ["O", "4a", 0.1614, 0.3841, 0.4459], ["O", "4a", 0.1652, 0.7283, 0.0754], ["O", "4a", 0.1669, 0.2728, 0.077], ["O", "4a", 0.1709, 0.6195, 0.4392], ["O", "4a", 0.2247, 0.0007, 0.2017]]}}, "measured": ["The calculation began from the structure of COD 4502270 (Fan et al., Crystal Growth & Design, 2009, doi:10.1021/cg900877h)."], "notes_on_the_results": {"notes": ["Relaxed Na₃VB₆O₁₃: space group P2_12_12_1, 92 atoms in the primitive cell, 10.60 Å³ per atom, 2.68 g/cm³", "Neighbours: Na1 has 9 O at 2.35 to 3.14 Å. Na2 has 7 O (6 at 2.35 to 2.55 and 1 at 2.91 Å) [1 more O at 3.07 Å]. Na3 has 8 O at 2.38 to 2.96 Å [1 more O at 3.33 Å]. V has 4 O (2 at 1.66, 1 at 1.77 and 1 at 1.84 Å) [VO₄ tetrahedron, uneven bonds, angles 104 to 119°]. B1, B2 and B6 have 4 O at 1.44 to 1.53 Å. B3, B4 and B5 have 3 O at 1.37 to 1.39 Å. O1 and O3 have 1 V at 1.66 Å and 3 Na (2 at 2.37 to 2.56 and 1 at 2.91 to 3.14 Å). O2, O4, O9 and O12 have 2 B at 1.37 to 1.48 Å (120 to 124° apart) and 2 Na at 2.38 to 2.67 Å. O5 and O7 have 2 B at 1.37 to 1.45 Å (127° apart) and 1 Na at 2.57 to 2.58 Å. O6 has 3 B (2 at 1.52 and 1 at 1.53 Å). O8 and O13 have 1 B at 1.39 to 1.48 Å, 1 V at 1.77 to 1.84 Å (B–O–V 117 to 159°) and 2 Na (1 at 2.35 to 2.48 and 1 at 2.82 to 2.96 Å). O10 and O11 have 2 B at 1.37 to 1.45 Å (121 to 122° apart) and 2 Na (1 at 2.35 to 2.40 and 1 at 2.88 to 2.91 Å). The shortest Na–B distance is 2.91 Å, Na–V 3.21 Å and Na–Na 3.76 Å.", "DFT ends in this structure both from the starting structure and from a learned potential's guess.", "Formation energy: −2.493 eV per atom, from bcc Na (space group Im-3m), bcc V (space group Im-3m), α-rhombohedral B (space group R-3m) and O₂ molecules.", "Magnetism: no moments survive from a start with parallel spins.", "Band gap (optB86b-vdW): 3.38 eV, direct, at Γ."]}, "run_times": {"this_calculation": ["The learned potential PET-OMat, first guess at the structure, which DFT may not use (92 atoms): 46 s on 4 vCPUs (AMD EPYC).", "VASP, optB86b-vdW single point, 3 runs (92 atoms): from 14 min (8 k-points, spin-polarised, light settings) to 16 min (24 k-points) on 32 vCPUs (AMD EPYC), summing to 44 min.", "The learned potential PET-OMat, finite-difference Hessian to precondition DFT's relaxation, 2 runs (92 atoms): 42 to 45 s each on 4 vCPUs (AMD EPYC).", "VASP, optB86b-vdW relaxation, 2 runs (92 atoms): 26 min (4 k-points, 5 steps) and 58 min (8 k-points, 8 steps) on 32 vCPUs (AMD EPYC).", "VASP, optB86b-vdW single point with band energies (92 atoms, 12 k-points, bands at 49 k-points): 61 min on 32 vCPUs (AMD EPYC).", "Together these used 101 vCPU-hours."]}}